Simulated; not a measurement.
{"formula": "Sr4IrSn8", "space_group": "Pmm2", "property": "relaxed structure and formation energy", "method": {"name": "r²SCAN", "program": "dft", "known_error": "On alloys and other crystals with few anions or none in our tests, it missed measured formation enthalpies by 0.05 eV per atom and volumes by 1.5% on average. Its competing phases and elements may have used any of our builds. Put on one zero, their energies agreed within 0.13 meV per atom in nine of ten, but about one magnetic run in fifty ended in another state."}, "notes": ["A learned potential took the relaxation's first steps, and DFT finished it. No distortion of lower symmetry was looked for, except any that an order of spins or orbitals brings, so the crystal may be unstable against one.", "The values with spin–orbit coupling rest on a further run, with no atom moved. All the others leave it out.", "The hull is built from a list of measured and predicted phases of these elements, in the same method. Most of those were relaxed by a learned potential and then loosely by DFT, which in a few left the potential's cell as it was.", "In our tests the cohesive energies of 22 transition metals missed by 0.4 eV per atom on average, and a compound carries its elements' errors in proportion.", "The states at the Fermi level are averaged over about 0.1 eV.", "A label such as Sr1 counts that element's sites, in the structure's order.", "The formation energy is relative to fcc Sr (ferromagnetic in r²SCAN, unlike the real metal; the moments lower that metal by about 8 meV per Sr atom), fcc Ir and grey Sn.", "Our list of phases has no other structure of this formula, so none was compared.", "r²SCAN puts grey tin, the reference for Sn, about 0.1 eV per atom too far below white tin, the metal (against the real difference in Mehl et al., arXiv:2010.07168). So a metal's formation energy can be about 0.1 eV too high for each Sn atom, as our fit to measured intermetallics also finds, with a wide scatter. That changes its energy above the hull only where elemental Sn is a competing phase."], "structure": {"cell": {"a": 4.767, "b": 4.784, "c": 17.112}, "sites": [["Sr", "1a", 0, 0, 0], ["Sr", "1b", 0, 0.5, 0.1726], ["Sr", "1c", 0.5, 0, 0.4807], ["Sr", "1d", 0.5, 0.5, 0.7032], ["Ir", "1a", 0, 0, 0.7967], ["Sn", "1a", 0, 0, 0.3233], ["Sn", "1a", 0, 0, 0.6435], ["Sn", "1b", 0, 0.5, 0.5412], ["Sn", "1b", 0, 0.5, 0.8577], ["Sn", "1c", 0.5, 0, 0.2033], ["Sn", "1c", 0.5, 0, 0.8625], ["Sn", "1d", 0.5, 0.5, 0.3217], ["Sn", "1d", 0.5, 0.5, 0.9861]], "relaxed_in": "r²SCAN", "before_relaxation": {"source": "a calculated one from the Alexandria database", "space_group": "Pmm2", "cell": {"a": 4.794, "b": 4.799, "c": 16.97}, "sites": [["Sr", "1a", 0, 0, 0], ["Sr", "1b", 0, 0.5, 0.1707], ["Sr", "1c", 0.5, 0, 0.4785], ["Sr", "1d", 0.5, 0.5, 0.6983], ["Ir", "1a", 0, 0, 0.7926], ["Sn", "1a", 0, 0, 0.3228], ["Sn", "1a", 0, 0, 0.6373], ["Sn", "1b", 0, 0.5, 0.5312], ["Sn", "1b", 0, 0.5, 0.8564], ["Sn", "1c", 0.5, 0, 0.1937], ["Sn", "1c", 0.5, 0, 0.86], ["Sn", "1d", 0.5, 0.5, 0.3212], ["Sn", "1d", 0.5, 0.5, 0.9883]]}}, "values": {"formation_energy_eV_per_atom": -0.477, "energy_above_hull_meV_per_atom": 128, "cohesive_energy_eV_per_atom": 3.58, "band_gap_eV": 0.0, "states_at_fermi_level_per_eV_per_atom": 0.46, "unenhanced_sommerfeld_coefficient_mJ_per_K2_per_mol_of_atoms": 1.09, "density_g_per_cm3": 6.35, "volume_Å3_per_atom": 30.02, "magnetic_order": "none", "formation_energy_with_spin_orbit_eV_per_atom": -0.477, "band_gap_with_spin_orbit_eV": 0.0, "states_at_fermi_level_with_spin_orbit_per_eV_per_atom": 0.46, "dimensions_of_bonding": 3, "is_polar": true, "nearest_neighbours_Å": {"Ir–Sn": 2.61, "Sn–Sn": 2.96, "Sr–Sn": 3.35}, "neighbours": {"Sr1": "10 Sn (8 at 3.35 to 3.41 and 2 at 4.22 Å), 1 Ir at 3.48 Å and 2 Sr at 3.80 Å", "Sr2": "10 Sn (8 at 3.42 to 3.52 and 2 at 3.98 Å) and 2 Sr at 3.80 Å", "Sr3": "10 Sn at 3.53 to 3.67 Å", "Sr4": "10 Sn at 3.53 to 3.66 Å and 4 Ir at 3.74 Å", "Ir": "5 Sn (2 at 2.61, 1 at 2.62 and 2 at 2.64 Å) and 5 Sr (1 at 3.48 and 4 at 3.74 Å)", "Sn1 and Sn7": "6 Sn at 3.13 to 3.38 Å and 4 Sr at 3.49 to 3.62 Å", "Sn2": "1 Ir at 2.62 Å, 2 Sn at 2.96 Å and 6 Sr (4 at 3.53 and 2 at 3.67 Å)", "Sn3": "2 Sn at 2.96 Å (108° apart) and 6 Sr (4 at 3.53 and 2 at 3.66 Å)", "Sn4 and Sn6": "2 Ir at 2.61 to 2.64 Å (129 to 133° apart), 6 Sn at 3.19 to 3.38 Å and 4 Sr at 3.35 to 3.63 Å", "Sn5": "4 Sn (2 at 3.13 and 2 at 3.15 Å) and 6 Sr (4 at 3.42 and 2 at 4.22 Å) [1 more Sr at 4.75 Å]", "Sn8": "4 Sn (2 at 3.19 and 2 at 3.24 Å) and 6 Sr (4 at 3.39 and 2 at 3.98 Å)"}, "lowest_mixture_of_other_formulas": [{"formula": "SrSn2", "space_group": "P6_3mc", "share_of_atoms": 0.692, "formation_energy_eV_per_atom": -0.604, "structure_is_by_analogy": true}, {"formula": "SrIrSn2", "space_group": "Cmcm", "share_of_atoms": 0.308, "formation_energy_eV_per_atom": -0.606, "structure_is_by_analogy": true}], "energy_above_that_mixture_meV_per_atom": 128}, "notes_on_the_results": {"notes": ["No moments survive from a start with parallel spins. The first, coarse run had moments, which died in the relaxation."]}, "run_times": {"relaxation_and_ground_state": ["The learned potential PET-MAD, first guess at the structure, which DFT may not use (13 atoms): 17 s on 4 vCPUs (AMD EPYC).", "r²SCAN single point, 3 runs (13 atoms): from 41 s (80 k-points, light settings) to 92 s (80 k-points, spin-polarised, light settings) on 4 vCPUs (Intel Xeon), summing to 3.0 min.", "r²SCAN single point (13 atoms, 224 k-points): 21 s on 16 vCPUs (Intel Xeon).", "r²SCAN relaxation, 3 runs (13 atoms): from 60 s to 2.9 min (both of those: 112 k-points, spin-polarised, 8 steps) on 16 vCPUs, summing to 5.2 min.", "r²SCAN single point with band energies (13 atoms, 112 k-points, bands at 138 k-points): 18 s on 16 vCPUs (AMD EPYC).", "r²SCAN single point with density of states (13 atoms, 50 k-points, 400-point k-mesh for the density of states): 39 s on 16 vCPUs (Intel Xeon).", "r²SCAN+SOC single point with density of states (13 atoms, 50 k-points, 400-point k-mesh for the density of states): 2.4 min on 16 vCPUs (Intel Xeon).", "Together these used 2.6 vCPU-hours."]}}